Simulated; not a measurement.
{"formula": "LaSc3(BO3)4", "space_group": "C2/c", "property": "surface energy and band edges", "of": {"face": "(0 0 1)", "terminations": ["O, with O at 0.69 Å and B at 0.92 Å beneath it as cut", "2 O, with Sc at 0.49 Å beneath it as cut"]}, "method": {"name": "r²SCAN on a slab, with HSE06 for the band edges that are marked so", "program": "dft", "known_error": "In our tests on ten faces, ionisation energies were on average 0.4 eV off in HSE06 and 0.8 in r²SCAN, and up to 1.1 and 1.7 too low (MgO), and seven faces' affinities 0.3 and 0.4 eV off on average, and up to 0.9 and 1.2; the surface energy is untested."}, "notes": ["The band edges are the crystal's own, and leave out the face's states in the gap, which either side may hold.", "The cut breaks 7.8 Sc–O (2.04 to 2.14 Å) and 2.6 La–O (2.50 Å) bonds per nm², for the two new faces together.", "The slab's two sides differ, so its energy and stress are their means, and any pair of numbers is in the order of the terminations.", "The slab is bare and stoichiometric. A learned potential (PET-OMat) chose its cut and starting positions, from which r²SCAN relaxed it, with its middle held. A reconstruction may have been missed.", "The remaining notes are on the crystal's structure and ground state.", "The gap in r²SCAN is typically 20 to 30% too narrow, by our tests."], "caution": "Some of these results are doubtful; see the notes after them.", "structure": {"cell": {"a": 7.732, "b": 9.886, "c": 12.071, "beta": 105.32}, "sites": [["La", "4e", 0, 0.0372, 0.25], ["Sc", "4e", 0, 0.575, 0.25], ["Sc", "8f", 0.0487, 0.2509, 0.5258], ["B", "8f", 0.2014, 0.3056, 0.2258], ["B", "8f", 0.246, 0.025, 0.0002], ["O", "8f", 0.0684, 0.24, 0.1468], ["O", "8f", 0.0994, 0.0922, 0.9334], ["O", "8f", 0.11, 0.4063, 0.9313], ["O", "8f", 0.1634, 0.2717, 0.7061], ["O", "8f", 0.2025, 0.4428, 0.2417], ["O", "8f", 0.245, 0.1145, 0.4935]], "relaxed_in": "r²SCAN", "starting_structure": "a measured one from the Crystallography Open Database", "slab": {"atoms": 80, "thickness_A": 23.3, "surface_cell": {"a": 6.28, "b": 6.28, "gamma": 103.9}}}, "values": {"mean_surface_energy_J_per_m2": 0.92, "ionisation_energy_eV": [7.07, 7.1], "electron_affinity_eV": [2.08, 2.12], "ionisation_energy_hse06_eV": [7.9, 7.91], "electron_affinity_hse06_eV": [1.46, 1.47], "filled_surface_states_above_valence_top_eV": 0.71, "mean_tensile_surface_stress_averaged_over_directions_N_per_m": 1.3, "outer_atoms_move_out_from_slab_middle_A": [{"O": -0.08}, {"O": -0.1}]}, "ground_state": {"method": "r²SCAN", "program": "dft", "energy_above_hull_meV_per_atom": 0, "magnetic_order": "none"}, "notes_on_the_results": {"notes": ["The surface stress isn't converged with thickness: a thinner slab gives 1.5 N/m.", "The remaining notes are on the crystal's structure and ground state.", "The crystal's relaxation began in space group Cc with 40 atoms in the primitive cell, and ended within 0.03 Å of the higher symmetry of space group C2/c."]}, "run_times": {"this_property": ["The learned potential PET-OMat, first guess at the structure, which DFT may not use (40 atoms): 13 s on 4 vCPUs (Intel Xeon).", "The learned potential PET-OMat, screening and relaxations of candidate slabs, 4 runs: from 15 s (at most 128 atoms) to 24 min (at most 128 atoms, 13 faces) on 16 vCPUs (AMD EPYC), summing to 34 min.", "r²SCAN relaxation in a fixed cell, 8 runs (cell with vacuum): from 32 s (40 atoms, 9 k-points, 6 steps) to 3.1 min (240 atoms, 2 k-points, 9 steps) on 16 vCPUs (Intel Xeon), summing to 14 min.", "r²SCAN single point, 15 runs: from 7 s (40 atoms, 48 k-points) to 2.9 min (160 atoms, 6 k-points, cell with vacuum) on 16 vCPUs, summing to 13 min.", "r²SCAN single point (40 atoms, 4 k-points, cell with vacuum): 29 s on 4 vCPUs (Intel Xeon).", "r²SCAN single point with band energies, 4 runs (cell with vacuum): from 37 s (80 atoms, 16 k-points, bands at 20 k-points) to 14 min (240 atoms, 6 k-points, bands at 12 k-points) on 16 vCPUs, summing to 19 min.", "r²SCAN single point with band energies, 2 runs (40 atoms, bands at 1 k-point): 21 s (18 k-points) and 26 s (12 k-points) on 4 vCPUs (Intel Xeon).", "HSE06 single point with band energies (40 atoms, 12 k-points, bands at 1 k-point): 59 s on 16 vCPUs (Intel Xeon).", "HSE06 single point, 4 runs (cell with vacuum): from 49 s (40 atoms, 4 k-points) to 1.9 min (160 atoms, 2 k-points) on 16 vCPUs, summing to 4.7 min.", "Together these used 23 vCPU-hours.", "These runs were for 4 cuts of its faces together."]}}